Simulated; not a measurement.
{"formula": "RbFeCrTe3", "space_group": "P2_1/m", "property": "orbital make-up of the electronic states", "method": {"name": "r²SCAN+rVV10, with Löwdin's projections of the states", "program": "our DFT code", "known_error": "In our tests on 61 crystals, our DFT code and VASP agreed within 0.05 eV on a centre and 1 point on a share nine times in ten, but another choice of orbitals often changes a share by 10 to 60% of itself, and typically moves a centre by 0.1 eV, or by 0.3 for an early metal's d and 0.7 for a metal's p."}, "notes": ["Our DFT code projects the states on free atoms' orbitals, made orthogonal by Löwdin's method, and our own script averages over energy, so counts and shares are approximate.", "A shell's centre is the mean energy of the middle 80% of its filled states, over all its element's atoms, and its marks are the means around their 10% and 90% points. Its count includes its share of the bonds, so a formally empty shell has one too.", "Energies are from the Fermi level, and states are counted down to −12 eV, or −17 for Rb 4p, Cr 3d, Te 5s and Te 5p. A shell may have gaps between its marks, so its centre is a mean and needn't be a level. Weight in a distant band can pull a mark far out, and the centre too.", "Densities of states are of both spins, and are converged to about 5%, except beside narrow peaks and in dips. Those at the Fermi level are averaged over about 0.1 eV, so beside a steep edge they take in its tail.", "The empty d shell of Rb isn't projected on, though those of Ca, Sr and Ba are. So the other atoms' figures take in part of that weight, and can read up to about a fifth higher than they would beside one of those three.", "The rest of the states lies in shells that aren't named, such as most elements' outer s, or in no orbital, as between the atoms. Most metals' empty p shells aren't projected on, so their neighbours' counts and shares take in part of that weight.", "These states are calculated without spin–orbit coupling, which would split Rb 4p and Te 5p.", "The remaining notes are on the crystal's structure and ground state.", "r²SCAN+rVV10 can give a metal moments that are too large, or that the real one lacks, and can choose the wrong order.", "r²SCAN puts the magnetic metals Cr, Fe and Co too low in energy beside many of their compounds, so this crystal's energy above the hull may be too high."], "caution": "The crystal's structure or ground state is in some doubt; see the notes after the results.", "values": {"filled_shells": {"Rb 4p": {"electrons_per_atom": 6.0, "centre_eV": -11.99, "lower_mark_eV": -12.3, "upper_mark_eV": -11.5}, "Fe 3d": {"electrons_per_atom": 6.6, "centre_eV": -3.36, "lower_mark_eV": -4.9, "upper_mark_eV": -1.0}, "Cr 3d": {"electrons_per_atom": 4.9, "centre_eV": -2.29, "lower_mark_eV": -4.2, "upper_mark_eV": -1.3}, "Te 5s": {"electrons_per_atom": 1.8, "centre_eV": -11.3, "lower_mark_eV": -12.3, "upper_mark_eV": -8.8}, "Te 5p": {"electrons_per_atom": 4.7, "centre_eV": -2.84, "lower_mark_eV": -4.8, "upper_mark_eV": -1.1}}, "states_at_the_fermi_level_per_eV_per_atom": 0.19, "mean_states_per_eV_per_atom_in_ranges_from_the_fermi_level": {"−1.5 to 0 eV": 0.54, "−0.3 to 0 eV": 0.13, "0 to 0.3 eV": 0.29, "0 to 1.5 eV": 0.45}, "shares_at_the_fermi_level_percent": {"Te 5p": 51, "Fe 3d": 34, "Cr 3d": 7, "Te 5s": 1, "the rest": 8}, "states_at_the_fermi_level_per_eV_per_atom_of_its_element": {"Fe 3d": 0.38, "Cr 3d": 0.08, "Te 5s": 0.003, "Te 5p": 0.19}}, "structure": {"cell": {"a": 9.416, "b": 4.05, "c": 10.265, "beta": 113.72}, "sites": [["Rb", "2e", 0.2226, 0.25, 0.2461], ["Fe", "2e", 0.07, 0.25, 0.5836], ["Cr", "2e", 0.6743, 0.25, 0.153], ["Te", "2e", 0.127, 0.25, 0.8544], ["Te", "2e", 0.5287, 0.25, 0.8633], ["Te", "2e", 0.7613, 0.25, 0.4486]], "relaxed_in": "r²SCAN+rVV10", "starting_structure": "a calculated one from the Open Quantum Materials Database"}, "ground_state": {"method": "r²SCAN+rVV10", "program": "our DFT code", "energy_above_hull_meV_per_atom": 11, "magnetic_order": "ferrimagnetic", "kind_of_order_is_decided_in_this_method": false}, "notes_on_the_results": {"notes": ["Within 1.5 eV of the Fermi level the density of states, per eV and atom and averaged over about 0.1 eV, is highest (1.15) at the lower end of that range. Within 1.5 eV of the Fermi level it is lowest (0.12) at −0.20 eV.", "The remaining notes are on the crystal's structure and ground state.", "The magnetic order is undecided, since the lowest states are too close to rank with confidence."]}, "run_times": {"this_property": ["Our DFT code, r²SCAN+rVV10 single point with density of states (12 atoms, 144 k-points, 896-point k-mesh for the density of states, spin-polarised): 2.3 min on 16 vCPUs (Intel Xeon)."]}}